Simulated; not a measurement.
{"formula": "LiBiMo2O8", "space_group": "I-4", "property": "refractive index and optical absorption", "method": {"name": "r²SCAN with spin–orbit coupling, by independent particles, with the shift that would give HSE06's gap without the coupling, and without excitons, local fields or phonons", "program": "dft", "known_error": "In our tests it missed 15 measured gaps of compounds of Tl, Pb or Bi by 0.4 eV on average, mostly too low, and eight refractive indices were 4% too high."}, "notes": ["Each transition is smeared by 0.1 eV, which limits how well an onset is placed.", "The onsets share the error of HSE06's gap. In our tests on 25 oxides of early transition metals to which it gave 2 to 4 eV, HSE06 missed the measured gap, mostly an edge of absorption, by 0.4 eV on average, and was usually too wide.", "The remaining notes are on the crystal's structure and ground state.", "With spin–orbit coupling a gap in r²SCAN is usually too narrow, so it needn't be nearer the real one than the gap without."], "values": {"refractive_index_at_long_wavelengths": 2.31, "electronic_permittivity": 5.36, "refractive_index_at_589_nm": 2.42, "refractive_index_at_589_nm_by_polarisation": {"across c": 2.46, "along c": 2.34}, "birefringence_at_long_wavelengths": 0.102, "birefringence_at_589_nm": 0.128, "abbe_number": 16, "onset_of_direct_absorption_at_1_per_μm_eV": 3.74, "onset_above_band_gap_eV": 0.49, "onset_of_direct_absorption_at_10_per_μm_eV": 3.76, "direct_absorption_at_589_nm_per_μm": 0, "efficiency_of_an_ideal_solar_cell_0.5_μm_thick_by_direct_absorption_percent": 0.4}, "structure": {"cell": {"a": 5.212, "c": 11.271}, "sites": [["Li", "2a", 0, 0, 0], ["Bi", "2c", 0, 0.5, 0.25], ["Mo", "2b", 0, 0, 0.5], ["Mo", "2d", 0, 0.5, 0.75], ["O", "8g", 0.1519, 0.2554, 0.835], ["O", "8g", 0.1543, 0.7603, 0.4134]], "relaxed_in": "r²SCAN", "starting_structure": "a calculated one from the Open Quantum Materials Database"}, "ground_state": {"method": "r²SCAN", "program": "dft", "energy_above_hull_meV_per_atom": 9, "magnetic_order": "none"}, "notes_on_the_results": {"notes": ["Every transition is moved up by 0.83 eV, which without the coupling would make the least direct gap 4.08 eV, as in HSE06. The coupling narrows r²SCAN's least direct gap by 0.35 eV, to 2.91 eV, which the shift makes 3.74 eV. It narrows r²SCAN's band gap by 0.30 eV, and the same change turns the 3.54 eV in HSE06 into 3.25 eV.", "Up to 11 eV, the mean ε₂, smoothed by 0.1 eV, has peaks of 4.2 at 4.0 eV, 6.8 at 5.8 eV and 7.1 at 8.6 eV.", "Without the coupling, by the same functional and shift, absorption would reach 1 per μm at 4.08 eV, which is 0.54 eV above its band gap of 3.54 eV; the index at 589 nm would be 2.38; the Abbe number would be 18.3; a film's efficiency would be 0.0%.", "The remaining notes are on the crystal's structure and ground state.", "Without spin–orbit coupling, a wide gap in r²SCAN of an oxide of Bi is typically within about 10% of the measured edge of absorption."]}, "run_times": {"this_property": ["r²SCAN single point, 2 runs (12 atoms): 7 s (75 k-points) and 16 s (245 k-points) on 4 vCPUs (Intel Xeon).", "HSE06 single point with band energies (12 atoms, 75 k-points, bands at 4 k-points): 31 s on 16 vCPUs (Intel Xeon).", "r²SCAN+SOC single point with band energies (12 atoms, 75 k-points, with a search for the band edges over many further k-points): 20 s on 16 vCPUs (Intel Xeon).", "r²SCAN+SOC single point with independent-particle optics (12 atoms, 128 k-points, 8,192-point k-mesh for the optics, 184 bands): 12 min on 16 vCPUs (AMD EPYC).", "r²SCAN single point with independent-particle optics (12 atoms, 128 k-points, 8,192-point k-mesh for the optics, 92 bands): 1.8 min on 16 vCPUs (AMD EPYC).", "r²SCAN single point with independent-particle optics (12 atoms, 128 k-points, 92 bands, k·p interpolation between the k-points): 52 s on 4 vCPUs (Intel Xeon).", "Together these used 4.0 vCPU-hours."]}}